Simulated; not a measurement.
{"formula": "BaSm2Ti3O10", "space_group": "Cmcm", "property": "large polarons", "method": {"name": "r²SCAN, by Fröhlich's model and Feynman's solution of it, from the band masses, the Born charges and the vibrations at Γ", "program": "our DFT code", "known_error": "In our tests on six simple semiconductors and halides, the electrons' coupling lay within 20% of the value that follows from measurements in five (listed by Devreese, arXiv:cond-mat/0004497) and was half of it in CuCl (whose measured phonon we took from memory), and holes, edges of d or f bands and compounds of Pb, Bi or Po weren't tested; none of those tests used our PAW files with 4f in the core."}, "notes": ["The remaining notes are on the crystal's structure and ground state.", "Sm is calculated as trivalent, with its 4f electrons held in the core, so their moment and levels are left out. Its PAW file is pslibrary's, regenerated with an added f projector that was set by agreement with VASP.", "Sm's empty 4f level may really lie below the conduction band, and narrow the gap.", "The gap in r²SCAN is usually too narrow, unless a real 4f level lies inside it."], "caution": "Some of these results are doubtful; see the notes after them.", "structure": {"cell": {"a": 3.88, "b": 28.057, "c": 7.603}, "sites": [["Ba", "4c", 0, 0.2565, 0.25], ["Sm", "4c", 0, 0.4273, 0.25], ["Sm", "4c", 0, 0.5805, 0.25], ["Ti", "4a", 0, 0, 0], ["Ti", "8f", 0, 0.1454, 0.5053], ["O", "4b", 0, 0.5, 0], ["O", "4c", 0, 0.1472, 0.25], ["O", "4c", 0, 0.8787, 0.25], ["O", "4c", 0, 0.9812, 0.25], ["O", "8f", 0, 0.0664, 0.0599], ["O", "8f", 0, 0.2068, 0.5481], ["O", "8f", 0, 0.3705, 0.008]], "relaxed_in": "r²SCAN", "starting_structure": "a calculated one from the Materials Project"}, "values": {"electron_frohlich_coupling": null, "electron_polaron_binding_meV": null, "electron_polaron_mass_m_e": null, "hole_frohlich_coupling": null, "hole_polaron_binding_meV": null, "hole_polaron_mass_m_e": null, "mean_longitudinal_polar_phonon_meV": null}, "ground_state": {"method": "r²SCAN", "program": "our DFT code", "energy_above_hull_meV_per_atom": 18, "magnetic_order_without_4f_moments": "none"}, "notes_on_the_results": {"notes": ["A vibration at Γ is imaginary, at 74i cm⁻¹, so the crystal would distort. That vibration's kinetic energy is 60% O and 36% Sm. The model can't be solved with that vibration. ε∞, which doesn't depend on the vibrations, is 4.93."]}, "run_times": {"this_property": ["Our DFT code, r²SCAN DFPT Γ-point phonons, permittivity and Born charges with their ground state (32 atoms, 60 k-points, 120-point k-mesh for the field's response in a reduced basis): 4.1 h on 16 vCPUs (Intel Xeon).", "Our DFT code, r²SCAN single point with band energies, 2 runs (32 atoms, 36 k-points): 13 s (bands at 56 k-points) and 15 s (bands at 91 k-points) on 16 vCPUs (AMD EPYC).", "Our DFT code, r²SCAN single point with band energies, 3 runs (32 atoms, 36 k-points): from 13 s (bands at 7 k-points) to 13 s (bands at 4 k-points) on 4 vCPUs (AMD EPYC), summing to 39 s.", "Together these used 65 vCPU-hours."]}}